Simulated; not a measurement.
{"material": "amorphous Zr₃₂Cu₃₁Ta₁₉P₁₈", "nominal_atomic_percent": {"Cu": 31.0, "P": 18.0, "Ta": 19.0, "Zr": 32.0}, "how_its_cells_were_made": "The learned potential PET-MAD-S 1.6 cooled 6 melts of about 100 atoms (starting temperature 2300 to 2800 K) at 26 to 31 K/ps, with its pressure corrected to DFT's, to 45% of their starting temperature, and then to 300 K in a few ps. VASP, in r²SCAN at one k-point, without spin, then relaxed each glass's atoms and volume at 0 K. So fast a quench leaves more disorder than a real glass has, and the composition may really crystallise or unmix.", "cell": "Number 1 of 6. One cell's values scatter about the glass's.", "atoms_in_the_cell": {"Cu": 31, "P": 18, "Ta": 19, "Zr": 32}, "structure": {"method": "A learned potential's quench, relaxed in r²SCAN by VASP.", "cubic_cell_side_angstrom": 11.879, "positions_angstrom": {"Cu": [[5.91, 8.28, 6.75], [6.62, 3.89, 8.61], [7.78, 5.82, 3.4], [7.73, 8.21, 3.07], [3.25, 5.69, 4.18], [10.08, 1.79, 1.84], [3.8, 10.4, 2.94], [1.99, 7.59, 5.11], [8.93, 5.53, 6.86], [9.9, 6.32, 4.27], [4.44, 4.49, 7.66], [11.64, 3.97, 7.6], [6.47, 5.91, 6.94], [10.36, 5.79, 9.15], [7.43, 1.62, 10.12], [10.31, 11.06, 11.26], [0.97, 5.71, 8.85], [3.23, 8.02, 3.0], [8.01, 7.35, 5.44], [10.43, 9.97, 9.2], [5.11, 2.4, 11.25], [11.73, 7.83, 9.51], [1.78, 11.64, 1.87], [5.46, 8.78, 1.67], [3.42, 9.18, 7.98], [4.99, 7.23, 8.61], [3.82, 6.97, 6.53], [8.52, 0.28, 0.45], [2.15, 5.2, 6.73], [9.53, 2.2, 11.31], [1.63, 7.72, 7.61]], "P": [[8.62, 10.22, 3.22], [0.76, 3.79, 5.45], [1.43, 7.72, 1.29], [4.95, 4.97, 5.54], [9.68, 1.81, 6.7], [4.63, 7.46, 11.82], [0.04, 3.43, 1.02], [0.97, 1.21, 9.18], [9.48, 5.89, 11.47], [2.9, 3.63, 2.99], [8.04, 3.51, 3.53], [11.18, 8.84, 7.4], [6.22, 1.65, 3.77], [11.63, 11.5, 4.63], [5.57, 4.27, 0.64], [3.82, 10.45, 9.82], [2.16, 5.05, 10.63], [11.86, 7.47, 4.07]], "Ta": [[5.26, 0.31, 5.6], [7.18, 10.07, 5.41], [8.1, 10.86, 9.87], [5.69, 10.57, 7.98], [2.44, 11.87, 4.61], [0.16, 9.33, 11.86], [3.93, 9.63, 5.44], [2.52, 3.12, 8.84], [9.4, 8.3, 10.88], [3.0, 0.84, 10.61], [3.02, 0.08, 7.46], [9.1, 3.42, 8.49], [10.32, 0.93, 9.11], [1.17, 10.07, 6.25], [7.67, 4.05, 11.07], [10.24, 11.16, 6.89], [1.08, 9.58, 3.29], [0.16, 5.97, 11.87], [7.98, 9.66, 0.75]], "Zr": [[11.67, 3.49, 10.25], [11.47, 6.39, 6.49], [4.76, 5.24, 10.29], [6.15, 8.8, 10.42], [0.63, 2.04, 3.29], [6.33, 11.13, 2.74], [1.1, 10.45, 9.28], [3.27, 2.75, 5.62], [3.99, 1.24, 2.33], [10.33, 7.61, 1.84], [3.36, 5.9, 1.39], [7.1, 2.15, 1.36], [6.95, 3.2, 5.93], [10.12, 3.73, 5.01], [9.64, 4.43, 1.7], [3.14, 9.83, 0.43], [8.47, 8.66, 7.75], [0.38, 0.89, 11.87], [2.6, 3.2, 0.41], [2.5, 7.66, 10.3], [5.52, 7.29, 4.19], [7.66, 0.54, 7.45], [7.12, 6.61, 0.79], [7.72, 6.24, 9.34], [5.09, 1.8, 8.5], [0.44, 1.39, 6.57], [5.71, 11.64, 11.44], [10.7, 11.13, 2.09], [0.64, 5.19, 3.07], [10.17, 9.18, 4.92], [5.5, 4.18, 3.2], [8.93, 0.76, 4.38]]}}, "density": {"method": "The volume that VASP's r²SCAN gave after the learned potential's quench.", "known_error": "Against 31 measured amorphous metals it was 3% high on average, and its root-mean-square error in a change was 9%.", "g_per_cm3": 8.8}, "resistivity": {"method": "Calculated by the Kubo–Greenwood formula, in r²SCAN without spin, by our plane-wave PAW DFT code, at 500 eV on a shifted 3×3×3 mesh. The formula's delta function is broadened to a half-width of 0.1 eV at 1/e of its height. The conductivity is averaged over the axes. The structure is VASP's relaxed one, with no thermal motion, so the temperature enters only by the Fermi function. Spin–orbit coupling, localisation beyond the cell, and a real sample's impurities, voids and surfaces are left out.", "known_error": "It narrowly missed our bar on 93 measured amorphous metals with under 40% of Mn, Fe and Co. It was about 10% low on average, and the root-mean-square error of the logarithm was 26% (32% among films), against 53% for one constant. By a split made afterwards, the 71 that are based on transition metals give 21% against 28%, with 83% of clearly different pairs in the right order, where our bar is 85%. All ten that measure over 300 µΩ cm came out at 0.4 to 0.7 of that. Only one of the 93 held nitrogen, and none was a boride or phosphide of an early transition metal.", "at_300_k_microohm_cm": 200.0, "at_other_broadenings_microohm_cm": {"0.05 eV": 207.0, "0.2 eV": 199.0, "0.4 eV": 192.0}, "notes_on_the_results": {"cautions": ["The ten checked alloys that were calculated at over 200 µΩ cm came out at 0.5 to 1.4 of their measured values, and mostly too low."]}}, "density_of_states": {"method": "Our sums over the same levels, in r²SCAN without spin, by our plane-wave PAW DFT code, each broadened by exp(−x²/s²) with s = 0.15 eV, and counting both spins.", "known_error": "It wasn't checked against measurements. A measured Sommerfeld coefficient is larger than the bare one, by the electrons' coupling to vibrations and spins.", "at_the_fermi_level_per_ev_and_atom": 0.62}, "run_times": ["r²SCAN ground state and Kubo–Greenwood sums in our DFT code (100 atoms): 336 s on 16 vCPUs (AMD EPYC)."]}